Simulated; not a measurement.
{"formula": "C2H4CdN8O2", "space_group": "P-1", "property": "doping limits", "method": {"name": "r²SCAN+rVV10 supercells of the charged native defects, at one k-point, corrected for their size, and set against HSE06's band edges", "program": "VASP 6.6.1, with our DFT code for the band edges and the permittivity, and pydefect 0.10.1 for the correction", "known_error": "Where two crystals' limits differed by 0.75 eV or more, the one with the lower value had reached the higher measured carrier density in 26 of 26 p-type pairs, mostly against three oxides, and 36 of 47 n-type ones, and in wide gaps the limits can be too hopeful by 0.7 eV or more."}, "notes": ["A limit is the Fermi level at which the first of these native defects costs nothing, and says nothing of whether a dopant dissolves or is shallow.", "The remaining notes are on the crystal's structure and ground state.", "The gap in r²SCAN+rVV10 is typically 20 to 30% too narrow, by our tests."], "structure": {"cell": {"a": 6.518, "b": 8.926, "c": 13.06, "alpha": 75.16, "beta": 81.02, "gamma": 68.21}, "sites": [["Cd", "2i", 0.2316, 0.4733, 0.2798], ["Cd", "2i", 0.2362, 0.9959, 0.2104], ["C", "2i", 0.2355, 0.642, 0.0382], ["C", "2i", 0.2417, 0.4796, 0.0364], ["C", "2i", 0.2603, 0.9807, 0.4533], ["C", "2i", 0.2649, 0.8175, 0.4552], ["O", "2i", 0.1465, 0.4175, 0.6959], ["O", "2i", 0.1464, 0.9507, 0.7475], ["O", "2i", 0.3687, 0.1153, 0.812], ["O", "2i", 0.3789, 0.6167, 0.7525], ["N", "2i", 0.2204, 0.6863, 0.13], ["N", "2i", 0.2239, 0.3714, 0.1262], ["N", "2i", 0.2248, 0.8395, 0.1013], ["N", "2i", 0.2369, 0.2378, 0.0945], ["N", "2i", 0.2407, 0.8852, 0.9976], ["N", "2i", 0.2477, 0.1987, 0.4951], ["N", "2i", 0.2479, 0.7627, 0.9553], ["N", "2i", 0.249, 0.0456, 0.5362], ["N", "2i", 0.2557, 0.5755, 0.5], ["N", "2i", 0.2569, 0.2241, 0.3916], ["N", "2i", 0.2622, 0.2637, 0.9905], ["N", "2i", 0.2584, 0.6978, 0.5398], ["N", "2i", 0.266, 0.4158, 0.9514], ["N", "2i", 0.2608, 0.6196, 0.3966], ["N", "2i", 0.2642, 0.0895, 0.362], ["N", "2i", 0.2668, 0.7722, 0.3651], ["H", "2i", 0.1875, 0.9786, 0.67], ["H", "2i", 0.1994, 0.4282, 0.6209], ["H", "2i", 0.228, 0.3051, 0.7341], ["H", "2i", 0.2296, 0.8327, 0.7724], ["H", "2i", 0.315, 0.6276, 0.6864], ["H", "2i", 0.2901, 0.0453, 0.8019], ["H", "2i", 0.3269, 0.5397, 0.8087], ["H", "2i", 0.3243, 0.1335, 0.8847]], "relaxed_in": "r²SCAN+rVV10", "starting_structure": "a measured one from the Crystallography Open Database"}, "values": {"host_band_gap_eV": 4.85, "p_type_limit_above_valence_band_eV": null, "n_type_limit_below_conduction_band_eV": null, "growth_for_these_limits": "the only one that competing phases leave", "are_only_lower_bounds": true}, "ground_state": {"method": "r²SCAN+rVV10", "program": "our DFT code", "energy_above_hull_meV_per_atom": 214, "magnetic_order": "none"}, "notes_on_the_results": {"notes": ["The limits are from vacancies of Cd, C, O, N and H; the vacancies of whole C₂N₈ and H₂O groups; interstitial Cd, C, O, N and H; the antisites Cd on C, Cd on O, Cd on N, Cd on H, C on Cd, C on O, C on N, C on H, O on Cd, O on C, O on N, O on H, N on Cd, N on C, N on O, N on H, H on Cd, H on C, H on O and H on N. Of the sites of C, O, N and H, only three each were calculated. Net charges are in brackets, with any spin. The elements' usual charges are no guide here, so each is taken with its electrons paired at growing charges of both signs, up to one that is too great for it, and beyond 4 only as far as its ions' full charges lead. Unpaired electrons are tried where one of those states has a level for them. A listed state needn't be the defect's stable one anywhere in the gap, and at a high charge may include carriers that the host traps beside it. A defect that rebuilds its bonds in a way that wasn't calculated may cost less, which would make a limit too hopeful. No group was calculated as an interstitial. The supercell has 136 atoms, and its images lie 8.9 Å apart. There, at one mean-value k-point, away from Γ, VASP relaxed 665 defect structures with PBEsol, and then, with r²SCAN+rVV10, each defect's best at each charge that it held. A relaxation stops, often at its first step in the second functional, once it is predicted to gain under 4 meV more in the first or 8 meV in the second, and that gain is counted. One that runs out of steps may have up to 50 meV left. The size correction (after Kumagai and Oba) uses a static permittivity of 4.8 to 5.8 by axis.", "Aligned by the mean electrostatic potential, HSE06's valence-band top lies 0.37 eV below r²SCAN+rVV10's, and its conduction-band bottom 0.52 eV above r²SCAN+rVV10's, whose gap is 3.96 eV with the supercell's settings. HSE06 can make a gap this wide too narrow, and both limits too hopeful. In our tests the limits were up to 0.7 eV too hopeful in main-group oxides and nitrides, and the gaps fell shortest in salts, while those of titanates and a tantalate were about right. The chemical potentials are bounded by the crystal's competing phases, calculated in our DFT code with r²SCAN+rVV10 at 0 K, and by H₂, N₂ and O₂ at 1000 K and 1 bar, with free energies from CODATA and the NIST-JANAF tables. Any lower form of its own formula is ignored. These energies put the crystal 201 meV per atom above its competing phases of other formulas, so it is taken as level with them, which narrows the chemical potentials' range or fixes them. No growth is in equilibrium with so unstable a crystal. Its own atoms' chemical potentials are on average 0.20 eV higher than those that are used, and one element's may be many times that, which could shift a limit either way.", "p-type limit: not settled, since a calculation gave no energy for C on Cd (4+), O on C (2+) and N on Cd (3+) and the atoms didn't settle around one form of the C₂N₈ vacancy (2+), which might pin first. The structures that did settle put it at 2.23 eV or more, counted from the valence-band top into the gap. With the Fermi level at that value, the C₂N₈ vacancy (2+) costs nothing. This is with chemical potentials, counted from the elements at 0 K, of −0.16 eV for Cd, −0.18 eV for C, −2.47 eV for O, 0.00 eV for N and −0.49 eV for H, in equilibrium with solid CdO from the Materials Project, solid CdCO₃ from the Materials Project, solid C₃H₆N₆ and solid NH₄CH₂O₂N from the Materials Project. By these energies the crystal can't form from H₂, N₂ and O₂ at 1000 K and 1 bar (−0.71 eV for H, −1.03 eV for N and −1.10 eV for O).", "In that growth, with the Fermi level at the valence-band top, the formation energies, in the order in which the donors would pin it, are −4.47 eV for the C₂N₈ vacancy (2+), −2.06 eV for H on C (+), −1.50 eV for Cd on H (+), −2.64 eV for interstitial Cd (2+), −1.27 eV for interstitial H (+), −1.25 eV for C on N (+), −1.95 eV for the O vacancy (2+), −2.63 eV for Cd on N (3+), −1.25 eV for Cd on C (2+), −0.22 eV for the C vacancy (+, spin 1/2), −0.19 eV for H on O (+), −0.15 eV for N on C (+), 0.01 eV for interstitial Cd (+, spin 1/2), 0.09 eV for the C vacancy (2+), 0.36 eV for the O vacancy (+, spin 1/2), 1.25 eV for interstitial N (2+, spin 1/2), 1.26 eV for interstitial C (2+), 0.66 eV for O on N (+), 0.74 eV for Cd on N (+), 2.38 eV for interstitial C (3+, spin 1/2), 1.03 eV for Cd on C (+, spin 1/2), 1.57 eV for C on H (+), 2.20 eV for the N vacancy (+), 2.23 eV for interstitial N (+), 8.10 eV for the Cd vacancy (2+), 4.12 eV for O on H (+) and 6.14 eV for N on Cd (+). Where a defect costs more at a greater charge, by these energies it never takes that charge with the Fermi level in the gap. For a lower form of the C vacancy (2+), the H vacancy (+), a lower form of interstitial C (2+), interstitial C (+), a lower form of Cd on C (2+), Cd on O (2+), a lower form of Cd on N (3+), C on Cd (2+), C on O (2+), a lower form of C on H (+), C on H (3+), N on H (2+), N on H (4+), H on C (3+) and H on N (2+) there is only a rough estimate from PBEsol, by which each would pin the Fermi level later. Around the C₂N₈ vacancy (2+), its nearest Cd (at first 3.04 Å away) moves about 0.45 Å outwards, its 3 nearest H (at first 3.06 to 3.37 Å away) move by up to 0.3 Å outwards and 0.3 Å inwards, its 5 nearest N (at first 3.14 to 3.71 Å away) move by up to 0.3 Å inwards, its 2 nearest C (at first 3.29 to 3.66 Å away) move about 0.15 Å inwards, and its nearest O (at first 3.63 Å away) moves about 0.25 Å inwards, counted from where the group's middle was.", "n-type limit: not settled, since a calculation gave no energy for interstitial N (3−), Cd on C (2−) and N on Cd (3−) and the atoms didn't settle around one form of C on N (−), which might pin first. The structures that did settle put it at 1.74 eV or more, counted from the conduction-band bottom into the gap. With the Fermi level at that value, N on O (−) costs nothing. This is in the same growth.", "In that growth, with the Fermi level at the conduction-band bottom, the formation energies, in the order in which the acceptors would pin it, are −1.74 eV for N on O (−), −1.19 eV for C on N (−), −1.09 eV for the H vacancy (−), −0.77 eV for the C₂N₈ vacancy (−, spin 1/2), −1.01 eV for the C₂N₈ vacancy (2−), −0.72 eV for the Cd vacancy (2−), −0.52 eV for H on N (2−), −0.21 eV for H on Cd (−), 0.12 eV for the H₂O vacancy (2−), 0.16 eV for H on N (−, spin 1/2), 0.74 eV for C on O (2−), 0.63 eV for H on C (−), 1.57 eV for Cd on N (2−, spin 1/2), 0.93 eV for interstitial H (−), 1.02 eV for the N vacancy (−), 1.20 eV for H on O (−), 3.70 eV for Cd on N (3−), 2.63 eV for H on O (2−, spin 1/2), 4.14 eV for H on O (3−), 1.58 eV for Cd on H (−), 1.68 eV for interstitial N (−), 1.70 eV for N on C (−), 3.61 eV for interstitial Cd (2−), 3.64 eV for C on Cd (2−), 2.04 eV for C on O (−, spin 1/2), 2.42 eV for O on N (−), 2.46 eV for Cd on N (−), 2.90 eV for O on H (−), 3.04 eV for interstitial Cd (−, spin 1/2), 3.21 eV for C on H (−) and 4.23 eV for C on Cd (−, spin 1/2). Where a defect costs more at a greater charge, by these energies it never takes that charge with the Fermi level in the gap. For the C vacancy (2−), interstitial C (2−), interstitial O (2−), a lower form of interstitial N (−), a lower form of interstitial H (−), Cd on O (2−), a lower form of Cd on N (−), a lower form of Cd on N (3−), a lower form of Cd on H (−), a lower form of C on O (2−), a lower form of C on H (−), O on Cd (2−), O on C (2−), a lower form of O on N (−), a lower form of O on H (−), N on Cd (−), N on H (2−) and a lower form of H on N (2−) there is only a rough estimate from PBEsol, by which each would pin the Fermi level later. N on O (−) has 3 H at 1.02 Å, where O had 2 H at 0.98 Å, and one H atom has moved 1.1 Å towards the defect's site.", "The Cd vacancy (4+), the C vacancy (4+), the C vacancy (3+), the O vacancy (4+), the O vacancy (3+), the N vacancy (3+), the N vacancy (2+), the H vacancy (3+), the C₂N₈ vacancy (4+), the C₂N₈ vacancy (3+), the H₂O vacancy (2+), the H₂O vacancy (+), interstitial Cd (4+), interstitial Cd (3+), interstitial C (4+), interstitial O (2+), interstitial O (+), interstitial N (3+), interstitial H (3+), interstitial H (2+), Cd on C (4+), Cd on C (3+), Cd on O (4+), Cd on O (3+), Cd on N (5+), Cd on N (4+), Cd on H (3+), Cd on H (2+), C on O (4+), C on O (3+), C on N (3+), C on N (2+), O on Cd (2+), O on Cd (+), O on C (4+), O on C (3+), O on N (3+), O on N (2+), O on H (3+), O on H (2+), N on C (3+), N on C (2+), N on O (+), N on O (3+), N on O (2+), H on Cd (+), H on O (3+), H on O (2+), H on N (4+) and H on N (3+) are left out, since each doesn't hold that charge here, and takes electrons from the valence band or from distant atoms. The Cd vacancy (4−), the Cd vacancy (3−), the C vacancy (4−), the C vacancy (3−), the O vacancy (2−), the O vacancy (−), the N vacancy (3−), the N vacancy (2−), the H vacancy (3−), the H vacancy (2−), the C₂N₈ vacancy (4−), the C₂N₈ vacancy (3−), the H₂O vacancy (4−), the H₂O vacancy (−), the H₂O vacancy (3−), interstitial Cd (4−), interstitial Cd (3−), interstitial C (4−), interstitial C (3−), interstitial O (4−), interstitial O (3−), interstitial H (3−), interstitial H (2−), Cd on C (4−), Cd on C (3−), Cd on O (4−), Cd on O (3−), Cd on H (3−), Cd on H (2−), C on Cd (4−), C on Cd (3−), C on O (4−), C on O (3−), C on N (3−), C on N (2−), C on H (3−), C on H (2−), O on Cd (4−), O on Cd (3−), O on C (4−), O on C (3−), O on N (3−), O on N (2−), O on H (3−), O on H (2−), N on Cd (5−), N on Cd (4−), N on C (3−), N on C (2−), N on O (3−), N on O (2−), N on H (4−), N on H (3−), H on Cd (3−), H on Cd (2−), H on C (3−), H on C (2−), H on N (4−) and H on N (3−) are left out, since each doesn't hold that charge here, and gives electrons to the conduction band or to distant atoms. The Cd vacancy (+), the Cd vacancy (3+), the H vacancy (2+), Cd on N (2+), C on H (2+) and the Cd vacancy (−) are left out, since each gave no energy, so a limit may in truth lie deeper in the gap. Whether a defect holds a charge was tested only in PBEsol or r²SCAN, so a state that is left out might be held with the Fermi level between r²SCAN's band edge and HSE06's. One of the runs for each of the Cd vacancy (2+), the C vacancy (2+), the C vacancy (4+), the O vacancy (4+), the H vacancy (3+), the C₂N₈ vacancy (4+), interstitial Cd (4+), interstitial C (2+), interstitial C (4+), interstitial O (2+), interstitial N (+), interstitial N (3+), interstitial H (3+), Cd on C (4+), Cd on O (4+), Cd on N (+), Cd on N (3+), Cd on N (5+), Cd on H (3+), C on Cd (2+), C on O (2+), C on O (4+), C on N (3+), C on H (3+), O on Cd (2+), O on C (4+), O on H (+), O on H (3+), N on C (3+), N on O (3+), N on H (2+), N on H (4+), H on Cd (+), H on C (+), H on C (3+), H on O (3+), H on N (2+), H on N (4+), the C vacancy (2−), the N vacancy (3−), interstitial C (2−), interstitial C (4−), interstitial O (4−), Cd on C (4−), Cd on O (2−), Cd on N (3−), C on Cd (4−), C on O (2−), C on O (4−), C on H (−), C on H (3−), O on C (2−), O on C (4−), O on N (3−), O on H (−), N on Cd (−), N on Cd (5−), N on C (−), N on C (3−), N on O (3−), N on H (2−), H on Cd (3−), H on C (−), H on C (3−), H on O (3−) and H on N (2−) gave no usable energy, so a cheaper form may have been missed. A hole or an electron in a wide orbital that is made of a band's own states is taken to move with that band's edge from r²SCAN to HSE06. The formation energies above include that change, which is 0.75 eV for the Cd vacancy (2+), 1.04 eV for interstitial Cd (2−), 0.52 eV for interstitial Cd (−, spin 1/2) and 1.04 eV for H on O (3−)."]}, "run_times": {"this_property": ["Our DFT code, r²SCAN single point, 2 runs (68 atoms): 10 s (18 k-points) and 26 s (72 k-points) on 16 vCPUs (AMD EPYC).", "Our DFT code, r²SCAN single point with band energies, 3 runs (68 atoms): from 19 s (32 k-points, bands at 4 k-points) to 34 s (18 k-points, bands at 70 k-points) on 16 vCPUs, summing to 84 s.", "Our DFT code, HSE06 single point with band energies (68 atoms, 12 k-points, bands at 1 k-point): 3.1 min on 32 vCPUs (Intel Xeon).", "Our DFT code, r²SCAN DFPT Γ-point phonons, permittivity and Born charges with their ground state (68 atoms, 18 k-points, further k-points of its own for the field's response): 3.7 min on 16 vCPUs (AMD EPYC).", "pydefect, finite-size charge corrections, 548 runs: 2 to 4 s each on 4 vCPUs, summing to 24 min.", "Our DFT code, r²SCAN DFPT permittivity and Born charges with their ground state (68 atoms, 18 k-points, further k-points of its own for the field's response): 60 s on 16 vCPUs (Intel Xeon).", "Our DFT code, RPA@r²SCAN dielectric matrix at one q-point with its ground state (68 atoms, 2 k-points, 2,838 empty bands, 100 eV screening cutoff): 6.4 min on 16 vCPUs (Intel Xeon).", "Our DFT code, DD-RSH-CAM single point (68 atoms, 12 k-points): 4.3 min on 32 vCPUs (Intel Xeon).", "Our DFT code, DD-RSH-CAM's screened stand-in single point with band energies (68 atoms, 12 k-points, bands at 1 k-point): 4.4 min on 32 vCPUs (Intel Xeon).", "Its runs, timed or not, include those on the perfect crystal, and any on an element, but not those behind its hull of competing phases."]}}